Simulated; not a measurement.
{"formula": "Cs3Tb2DyS6", "space_group": "C2/m", "property": "relaxed structure and formation energy", "method": {"name": "r²SCAN+rVV10", "program": "our DFT code"}, "notes": ["A learned potential took the relaxation's first steps, and DFT finished it. No distortion of lower symmetry was looked for, except any that an order of spins or orbitals brings, so the crystal may be unstable against one.", "The hull is built from a list of measured and predicted phases of these elements, in the same method. Most of those were relaxed by a learned potential and then loosely by DFT, which in a few left the potential's cell as it was.", "A label such as Cs1 counts that element's sites, in the structure's order.", "The formation energy is relative to bcc Cs, hcp Tb (taken without spin, though weak 5d moments would lower that metal by about 20 meV per atom in r²SCAN with 4f frozen), hcp Dy (taken without spin, though weak 5d moments would lower that metal by about 20 meV per atom in r²SCAN with 4f frozen) and orthorhombic S₈.", "Our list of phases has no other structure of this formula, so none was compared.", "Tb and Dy are calculated as trivalent, with their 4f electrons held in the core, so those moments and levels are left out. Their PAW files are pslibrary's, regenerated with an added f projector that was set by agreement with VASP.", "Holding 4f in the core leaves false steps in formation energy from one lanthanide to the next. The energy above the hull mostly cancels these steps. A frozen 4f shell overstates the lanthanides' contraction. In our r²SCAN tests against measured cells, insulators' volumes were typically 2% too large with Pr or Nd and 1 to 2% too small with Dy to Tm, against 0.5% too large with Y, La or Lu.", "The gap in r²SCAN+rVV10 is usually too narrow, but the 4f levels that are left out, above all Pr's and Tb's, can really lie inside a wide gap, and make the real one narrower still."], "structure": {"cell": {"a": 7.043, "b": 12.2, "c": 8.36, "beta": 106.31}, "sites": [["Cs", "2a", 0, 0, 0], ["Cs", "4g", 0, 0.3331, 0], ["Tb", "4h", 0, 0.1666, 0.5], ["Dy", "2d", 0, 0.5, 0.5], ["S", "4i", 0.2291, 0, 0.6835], ["S", "8j", 0.2271, 0.334, 0.6833]], "relaxed_in": "r²SCAN+rVV10", "before_relaxation": {"source": "a calculated one from the Alexandria database", "space_group": "C2/m", "cell": {"a": 7.134, "b": 12.356, "c": 8.412, "beta": 106.42}, "sites": [["Cs", "2a", 0, 0, 0], ["Cs", "4g", 0, 0.3331, 0], ["Tb", "4h", 0, 0.1667, 0.5], ["Dy", "2d", 0, 0.5, 0.5], ["S", "4i", 0.2285, 0, 0.682], ["S", "8j", 0.2268, 0.3339, 0.6819]]}}, "values": {"formation_energy_eV_per_atom": -2.176, "energy_above_hull_meV_per_atom": 3, "band_gap_eV": 2.4, "gap_is_direct": false, "least_direct_gap_eV": 2.71, "density_g_per_cm3": 5.16, "volume_Å3_per_atom": 28.73, "magnetic_order_without_4f_moments": "none", "dimensions_of_bonding": 3, "is_polar": false, "nearest_neighbours_Å": {"Dy–S": 2.76, "Tb–S": 2.77, "Cs–S": 3.46}, "neighbours": {"Cs1": "6 S at 3.46 Å", "Cs2": "6 S at 3.46 Å", "Tb": "6 S at 2.77 Å [TbS₆ octahedron, angles 85 to 94°]", "Dy": "6 S at 2.76 Å [DyS₆ octahedron, angles 86 to 94°]", "S1": "1 Dy at 2.76 Å, 2 Tb at 2.77 Å and 3 Cs at 3.46 Å", "S2": "1 Dy at 2.76 Å, 2 Tb at 2.77 Å and 3 Cs at 3.46 Å"}, "lowest_mixture_of_other_formulas": [{"formula": "CsTbS2", "space_group": "P6_3/mmc", "share_of_atoms": 0.667, "formation_energy_eV_per_atom": -2.178, "structure_is_from": "the Materials Project"}, {"formula": "CsDyS2", "space_group": "P6_3/mmc", "share_of_atoms": 0.333, "formation_energy_eV_per_atom": -2.181, "structure_is_from": "the Materials Project"}], "energy_above_that_mixture_meV_per_atom": 3}, "notes_on_the_results": {"notes": ["Through its 6 S, Tb shares edges with 3 Tb and 3 Dy. Through its 6 S, Dy shares edges with 6 Tb. That count leaves out Cs.", "No moments survive from a start with parallel spins.", "The band gap is indirect, from Γ to the zone-boundary point k = (0.5, 0.5, −0.5). The least direct gap lies at a point near k = (0.5, 0.39, −0.5). Here k is in the reciprocal axes of the conventional cell."], "on_the_method": {"known_error": "On compounds with a large volume per atom in our tests, it missed measured formation enthalpies by 0.06 eV per atom and volumes by 1.7% on average. Its competing phases and elements may have used any of our builds. Put on one zero, their energies agreed within 0.13 meV per atom in nine of ten, but about one magnetic run in fifty ended in another state."}}, "run_times": {"relaxation_and_ground_state": ["The learned potential PET-OMat, first guess at the structure, which DFT may not use (12 atoms): 12 s on 4 vCPUs (AMD EPYC).", "Our DFT code, r²SCAN+rVV10 single point (12 atoms, 24 k-points, spin-polarised): 31 s on 4 vCPUs (Intel Xeon).", "Our DFT code, r²SCAN+rVV10 single point (12 atoms, 108 k-points): 14 s on 16 vCPUs (Intel Xeon).", "Our DFT code, r²SCAN+rVV10 relaxation (12 atoms, 24 k-points, 4 steps): 5 s on 16 vCPUs (AMD EPYC).", "Our DFT code, r²SCAN+rVV10 single point with band energies, 3 runs (12 atoms, 30 k-points): from 6 s (bands at 77 k-points) to 13 s (bands at 51 k-points) on 16 vCPUs, summing to 31 s.", "Together these used 16 vCPU-minutes."]}}